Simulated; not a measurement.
{"formula": "TiCoNiRh", "space_group": "Pmmm", "property": "magnetocrystalline anisotropy and orbital moments", "method": {"name": "r²SCAN with spin–orbit coupling, in the projected form, by second variation, summed by tetrahedra", "program": "dft", "known_error": "On 20 ferromagnetic metals in our tests, given their measured structures and orders, it had the measured easy direction for 16 and the anisotropy constant within a factor of two for 10, but another order can reverse its sign. r²SCAN has no unique form for spins that can tilt. On 60 random magnets with small cells, in the DFT code but with smearing, older PAW data and coarser k-meshes, the spin–orbit part in its multicollinear form, which we trust less, differed from the projected form's by a median of 21%, and had the other sign for 6. In the projected form, second variation came within 10% of self-consistent runs for 56 of the 58 of those that had both."}, "notes": ["The anisotropy field is 2K/M, the magnetic hardness is √(K/μ₀M²), and the bound on the energy product is for a coercivity as large as that field.", "The anisotropy is for 0 K, and includes the dipolar energy. We haven't tested the orbital moments against measurements.", "The remaining notes are on the crystal's structure and ground state.", "r²SCAN puts the magnetic metals Cr, Fe and Co too low in energy beside many of their compounds, so one that has been made can seem unstable, most of all where that element is among its competing phases.", "r²SCAN can give a metal moments that are too large, or that the real one lacks, and can choose the wrong order."], "structure": {"cell": {"a": 3.722, "b": 3.634, "c": 3.699}, "sites": [["Ti", "1a", 0, 0, 0], ["Co", "1d", 0.5, 0, 0.5], ["Ni", "1g", 0, 0.5, 0.5], ["Rh", "1f", 0.5, 0.5, 0]], "relaxed_in": "r²SCAN", "starting_structure": "a calculated one from the Alexandria database"}, "values": {"anisotropy_constant_MJ_per_m3": 0.56, "anisotropy_energy_meV_per_magnetic_atom": 0.17, "easy_axis": "a", "hard_axis": "c", "direction_is_clear_of_the_k_point_error": true, "anisotropy_field_T": 3.6, "magnetic_hardness_parameter": 2.16, "bound_on_the_energy_product_kJ_per_m3": 30, "spin_magnetisation_T": 0.39, "orbital_moments_μB": {"spins along a": {"Ti": -0.003, "Co": 0.077, "Ni": 0.009, "Rh": 0.026}, "spins along b": {"Ti": -0.009, "Co": 0.067, "Ni": 0.014, "Rh": 0.021}}}, "ground_state": {"method": "r²SCAN", "program": "dft", "energy_above_hull_meV_per_atom": 43, "magnetic_order": "ferromagnetic"}, "notes_on_the_results": {"notes": ["Spin–orbit coupling is added to the collinear state by second variation. In r²SCAN the spin moments within atomic spheres are Ti −0.36, Co 1.70, Ni 0.28, Rh 0.33 μB. The magnetic atoms are taken to be those of Co.", "The easiest direction is a. Spins along b cost 0.175 meV per magnetic atom more, and along c, the hardest, 0.227. The barrier between the first two is K = 0.56 MJ/m³, to within about 0.02 from the k-points and how they are summed.", "In meV per magnetic atom, the energy along b less that along a is made of +0.180 from spin–orbit coupling in second variation with smearing, +0.012 from removing the smearing and −0.017 from the dipolar fields between the atoms (without a sample's shape). Half the change in each element's spin–orbit energy is Ti −0.009, Co +0.205, Ni −0.005, Rh −0.012. That splits what two elements cause together equally between them, and would add up to the first part if second order were exact.", "Orbital moments are means over a site's atoms, projected on orthogonalised (Löwdin) atomic orbitals, in second variation, and positive where parallel to the atom's spin.", "The dipolar part is summed over the spin density of the run without spin–orbit coupling. It leaves out each atom's field on itself, taking an atom to be all the points that lie nearest to it. With touching spheres as the atoms, it would be −0.018 meV per magnetic atom, in place of −0.017.", "In its projected form, r²SCAN sees the spin density only along the direction that is being tested, so a tilt of the spins away from that direction has no exchange field.", "The finest k-mesh has 5,488 points. The directions' energies are summed on it by tetrahedra, which have no smearing but converge more slowly with the k-mesh. The density, the spin and orbital moments and the elements' shares have a Gaussian smearing of 0.1 eV. The PAW data and the cutoff, of 561 eV, are the defaults of the DFT code."]}, "run_times": {"this_property": ["r²SCAN single point (4 atoms, 686 k-points, spin-polarised): 18 s on 4 vCPUs (Intel Xeon).", "NumPy and SciPy, dipolar sum over the spin density: 2 s on 4 vCPUs (Intel Xeon).", "r²SCAN single point with force-theorem magnetic anisotropy, continued from the converged state (4 atoms, 686 k-points, 5,488-point k-mesh for the non-self-consistent bands, spin-polarised): 2.1 min on 4 vCPUs (Intel Xeon).", "Together these used 9.9 vCPU-minutes."]}}